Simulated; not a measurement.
{"formula": "LaRhAgGa2", "space_group": "P4/nmm", "property": "relaxed structure and formation energy", "method": {"name": "r²SCAN", "program": "dft", "known_error": "On alloys and other crystals with few anions or none in our tests, it missed measured formation enthalpies by 0.05 eV per atom and volumes by 1.5% on average. Its competing phases and elements may have used any of our builds. Put on one zero, their energies agreed within 0.13 meV per atom in nine of ten, but about one magnetic run in fifty ended in another state."}, "notes": ["A learned potential took the relaxation's first steps, and DFT finished it. No distortion of lower symmetry was looked for, except any that an order of spins or orbitals brings, so the crystal may be unstable against one.", "The hull is built from a list of measured and predicted phases of these elements, in the same method. Most of those were relaxed by a learned potential and then loosely by DFT, which in a few left the potential's cell as it was.", "In our tests the cohesive energies of 22 transition metals missed by 0.4 eV per atom on average, and a compound carries its elements' errors in proportion.", "The states at the Fermi level are averaged over about 0.1 eV.", "A label such as Ga1 counts that element's sites, in the structure's order.", "The formation energy is relative to double hcp La, fcc Rh, fcc Ag and α-Ga.", "Our list of phases has no other structure of this formula, so none was compared."], "structure": {"origin_choice": 2, "cell": {"a": 4.362, "c": 10.525}, "sites": [["La", "2c", 0.25, 0.25, 0.234], ["Rh", "2a", 0.75, 0.25, 0], ["Ag", "2c", 0.25, 0.25, 0.6405], ["Ga", "2b", 0.75, 0.25, 0.5], ["Ga", "2c", 0.25, 0.25, 0.8887]], "relaxed_in": "r²SCAN", "before_relaxation": {"source": "a calculated one from the Open Quantum Materials Database", "space_group": "P4/nmm", "origin_choice": 2, "cell": {"a": 4.408, "c": 10.508}, "sites": [["La", "2c", 0.25, 0.25, 0.2347], ["Rh", "2a", 0.75, 0.25, 0], ["Ag", "2c", 0.25, 0.25, 0.6398], ["Ga", "2b", 0.75, 0.25, 0.5], ["Ga", "2c", 0.25, 0.25, 0.8868]]}}, "values": {"formation_energy_eV_per_atom": -0.647, "energy_above_hull_meV_per_atom": 49, "cohesive_energy_eV_per_atom": 4.23, "band_gap_eV": 0.0, "states_at_fermi_level_per_eV_per_atom": 0.51, "unenhanced_sommerfeld_coefficient_mJ_per_K2_per_mol_of_atoms": 1.2, "density_g_per_cm3": 8.11, "volume_Å3_per_atom": 20.03, "magnetic_order": "none", "dimensions_of_bonding": 3, "is_polar": false, "nearest_neighbours_Å": {"Rh–Ga": 2.48, "Ag–Ga": 2.61, "La–Rh": 3.29}, "neighbours": {"La": "4 Rh at 3.29 Å, 9 Ga (4 at 3.34, 4 at 3.55 and 1 at 3.63 Å) and 4 Ag at 3.36 Å", "Rh": "4 Ga at 2.48 Å, 4 Rh at 3.08 Å and 4 La at 3.29 Å", "Ag": "5 Ga (1 at 2.61 and 4 at 2.64 Å) and 4 La at 3.36 Å", "Ga1": "4 Ag at 2.64 Å, 4 Ga at 3.08 Å and 4 La at 3.55 Å [distorted cuboctahedron]", "Ga2": "4 Rh at 2.48 Å, 1 Ag at 2.61 Å and 4 La at 3.34 Å"}, "lowest_mixture_of_other_formulas": [{"formula": "La2Rh3Ga5", "space_group": "Ibam", "share_of_atoms": 0.667, "formation_energy_eV_per_atom": -0.862, "structure_is_from": "Alexandria"}, {"formula": "La14Ag51", "space_group": "P-6", "share_of_atoms": 0.155, "formation_energy_eV_per_atom": -0.253, "structure_is_from": "the Materials Project"}, {"formula": "LaGa2", "space_group": "P6/mmm", "share_of_atoms": 0.1, "formation_energy_eV_per_atom": -0.819, "structure_is_from": "the Materials Project"}, {"formula": "Ag", "share_of_atoms": 0.079}], "energy_above_that_mixture_meV_per_atom": 49}, "notes_on_the_results": {"notes": ["No lower state came from starting with parallel or opposed spins."]}, "run_times": {"relaxation_and_ground_state": ["The learned potential PET-MAD, first guess at the structure, which DFT may not use (10 atoms): 14 s on 4 vCPUs (AMD EPYC).", "r²SCAN single point, 8 runs (10 atoms): from 12 s (196 k-points, light settings) to 31 s (192 k-points, spin-polarised, light settings) on 4 vCPUs (Intel Xeon), summing to 2.8 min.", "r²SCAN single point, 4 runs (20 atoms, spin-polarised, light settings): from 13 s (98 k-points) to 43 s (96 k-points) on 16 vCPUs, summing to 95 s.", "r²SCAN relaxation (10 atoms, 196 k-points, 7 steps): 12 s on 16 vCPUs (Intel Xeon).", "r²SCAN single point with band energies (10 atoms, 256 k-points, bands at 115 k-points): 20 s on 16 vCPUs (Intel Xeon).", "Together these used 46 vCPU-minutes."]}}